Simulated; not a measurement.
{"formula": "Ba3Bi2Se6", "space_group": "C2/m", "property": "surface energy and band edges", "of": {"face": "(0 0 1)", "termination": "half a plane of Se, with Bi at 1.11 Å beneath it as cut"}, "method": {"name": "r²SCAN+rVV10 on a slab, with HSE06 for the band edges that are marked so", "program": "dft", "known_error": "In our tests on ten faces, ionisation energies were on average 0.4 eV off in HSE06 and 0.8 in r²SCAN, and up to 1.1 and 1.7 too low (MgO), and seven faces' affinities 0.3 and 0.4 eV off on average, and up to 0.9 and 1.2; the surface energy is untested."}, "notes": ["The cut leaves half of one plane on each side, and a face that ends in a whole plane can have very different values.", "The slab is bare and stoichiometric. A learned potential (PET-OMat) chose its cut and starting positions, from which r²SCAN+rVV10 relaxed it, with its middle held. A reconstruction may have been missed.", "The remaining notes are on the crystal's structure and ground state.", "The ground state's band edges weren't searched for again with spin–orbit coupling, so its gap with that may be too wide. The ground state's two gaps alone don't show whether spin–orbit coupling has inverted the bands.", "Without spin–orbit coupling, the gap in r²SCAN+rVV10 of a compound of Pb, Bi or Po can be far wider than the real one, as it is in PbTe and Bi₂Te₃.", "With spin–orbit coupling a gap in r²SCAN+rVV10 is usually too narrow, unless the bands are inverted, so it needn't be nearer the real one than the gap without."], "caution": "Some of these results are doubtful; see the notes after them.", "structure": {"cell": {"a": 14.861, "b": 4.388, "c": 22.179, "beta": 92.66}, "sites": [["Ba", "4i", 0.0943, 0, 0.3674], ["Ba", "4i", 0.1573, 0, 0.7623], ["Ba", "4i", 0.3656, 0, 0.0455], ["Bi", "4i", 0.1001, 0, 0.1372], ["Bi", "4i", 0.3663, 0, 0.4498], ["Se", "2a", 0, 0, 0], ["Se", "2c", 0, 0, 0.5], ["Se", "4i", 0.1896, 0, 0.2462], ["Se", "4i", 0.256, 0, 0.5797], ["Se", "4i", 0.275, 0, 0.9042], ["Se", "4i", 0.4383, 0, 0.34], ["Se", "4i", 0.4789, 0, 0.1719]], "relaxed_in": "r²SCAN+rVV10", "starting_structure": "a calculated one from the Open Quantum Materials Database", "slab": {"atoms": 88, "thickness_A": 44.3, "surface_cell": {"a": 7.75, "b": 8.78, "gamma": 73.6}}}, "values": {"surface_energy_J_per_m2": 0.52, "ionisation_energy_eV": 5.31, "electron_affinity_eV": 4.38, "ionisation_energy_hse06_eV": 5.5, "electron_affinity_hse06_eV": 4.27, "gap_at_face_eV": 0.93, "tensile_surface_stress_averaged_over_directions_N_per_m": -0.9, "outer_atoms_move_out_from_slab_middle_A": {"Se": -0.03}}, "ground_state": {"method": "r²SCAN+rVV10", "program": "dft", "energy_above_hull_meV_per_atom": 50, "magnetic_order": "none"}, "notes_on_the_results": {"notes": ["The cut breaks 6.1 Bi–Se (3.13 Å) and 3.1 Ba–Se (3.32 Å) bonds per nm², besides 6.1 Bi–Se (3.38 Å) contacts, for the two new faces together.", "The values leave out spin–orbit coupling, which takes the crystal's gap from 0.93 to 0.62 eV, and can move both band edges. If it inverts the bands, the real face may have states that cross the gap.", "Another cut of this face gives 0.46 J/m², as the mean of its two sides."]}, "run_times": {"this_property": ["The learned potential PET-OMat, first guess at the structure, which DFT may not use (22 atoms): 10 s on 4 vCPUs (AMD EPYC).", "The learned potential PET-OMat, screening and relaxations of candidate slabs, 3 runs (at most 128 atoms): from 70 s (1 face) to 12 min (16 faces) on 16 vCPUs, summing to 16 min.", "r²SCAN+rVV10 single point, 14 runs: from 8 s (22 atoms, 16 k-points, cell with vacuum) to 6.3 min (176 atoms, 4 k-points, cell with vacuum) on 16 vCPUs, summing to 21 min.", "r²SCAN+rVV10 relaxation in a fixed cell, 7 runs (cell with vacuum): from 34 s (22 atoms, 18 k-points, 4 steps) to 4.8 min (176 atoms, 2 k-points, 10 steps) on 16 vCPUs, summing to 19 min.", "r²SCAN+rVV10 single point with band energies, 5 runs: from 9 s (22 atoms, 20 k-points, bands at 1 k-point) to 21 min (176 atoms, 4 k-points, bands at 10 k-points, cell with vacuum) on 16 vCPUs, summing to 34 min.", "HSE06 single point with band energies (22 atoms, 20 k-points, bands at 4 k-points): 2.2 min on 32 vCPUs (Intel Xeon).", "HSE06 single point, 2 runs (cell with vacuum): 2.9 min (44 atoms, 6 k-points) and 3.8 min (22 atoms, 16 k-points) on 16 vCPUs.", "Together these used 27 vCPU-hours.", "These runs were for 4 cuts of its faces together."]}}